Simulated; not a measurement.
{"formula": "SrAg2SnSeS3", "space_group": "P1", "property": "lattice thermal conductivity", "of": {"temperature_K": 600}, "method": {"name": "the phonons' Boltzmann equation with three-phonon, four-phonon and isotope scattering, and wave-like tunnelling between branches, on forces from r²SCAN+rVV10", "program": "The DFT code, phono3py 4.13 and FourPhonon 1.3, with our own scripts for the force constants", "known_error": "In our tests near 300 K, some in PBEsol, crystals that were too anharmonic for this method or had imaginary modes came out at 0.3 to 4 times the measured value."}, "notes": ["Se and S are ordered here on sites with like surroundings, over which a real sample may mix them at random. The conductivity is the ordered model's. Scattering by disorder is left out, so the disordered alloy's may be several times lower, above all where it mixes unlike masses.", "An element's sites are numbered in the order in which the structure lists them.", "Wavevectors q are in the reciprocal axes of the conventional cell.", "The values leave out spin–orbit coupling.", "The remaining notes are on the crystal's structure and ground state.", "r²SCAN+rVV10 puts Cu's and Ag's filled d levels too high, so such a compound's gap is typically 0.6 to 1.1 eV too narrow, and can close."], "caution": "Some of these results are doubtful; see the notes after them.", "values": {"conductivity_W_per_m_K": null}, "structure": {"cell": {"a": 6.285, "b": 6.317, "c": 6.347, "alpha": 111.69, "beta": 113.09, "gamma": 103.3}, "sites": [["Ag", "1a", 0, 0, 0], ["Ag", "1a", 0.3934, 0.3636, -0.0029], ["Sr", "1a", 0.193, 0.6754, 0.5077], ["Sn", "1a", 0.6808, 0.1618, 0.4901], ["Se", "1a", 0.0678, 0.551, 0.9087], ["S", "1a", 0.3046, 0.1856, 0.489], ["S", "1a", 0.6654, 0.1482, 0.1009], ["S", "1a", 0.7125, 0.7953, 0.5051]], "relaxed_in": "r²SCAN+rVV10", "starting_structure": "a calculated one from the Open Quantum Materials Database"}, "ground_state": {"method": "r²SCAN+rVV10", "program": "dft", "energy_above_hull_meV_per_atom": 29, "magnetic_order": "none"}, "notes_on_the_results": {"notes": ["The conductivity isn't settled, since in displacements as large as thermal motion's at 600 K the cubic forces are 30.8% of the harmonic ones, and we trust force constants of the lattice at rest only up to 30%. The fitted force constants give no imaginary phonon.", "Its phonons' widths are on average 19.8% of their frequencies, counting none as over 100%, where we trust this perturbation theory only up to 8%. Without four-phonon scattering, whose calculated rates are unsure once they are so high, the mean width would be 10.3%. The solution itself came to 0.38 W/(m K), as a mean over directions. That and the figures below may be far off, and count as no values. In our tests, crystals that were too anharmonic mostly came out at 0.4 to 0.9 times their measured conductivities, but CuI at 4 times. The force constants were fitted to the forces in 296 randomly displaced supercells, with Born charges found by perturbation theory with r²SCAN.", "By direction, the solution came to 0.36 W/(m K) along a, 0.36 along b and 0.39 along c, and its principal values are 0.30, 0.35 and 0.49. The lowest lies 42° from the normal to a and c.", "The heat capacity is 1.69 MJ/(m³ K). In displacements as large as classical thermal motion's, the cubic forces are 31% of the harmonic ones. The strongest bonds set that figure, which says little of a loosely held atom. Over all the modes, most of which carry little heat, the phonons' widths are on average 19.8% of their frequencies, and would be 10.3% without four-phonon scattering. Four-phonon collisions make 31% of the scattering of those that carry the heat.", "Half of the heat is carried by phonons below 26 cm⁻¹, and nine tenths below 104, in a spectrum that reaches 368 and whose widest gap runs from 272 to 336. Half is carried by free paths of over 3.9 nm, in modes that hold 0.62% of the heat capacity. Half is carried by phonons that are faster than 1.5 km/s, and half by those that live longer than 2.3 ps. These medians follow whichever modes still carry the heat, so more scattering can raise them.", "By frequency, in steps of 25 cm⁻¹ from zero, the shares of the heat are 48, 29, 8, 5, 2, 1, 2, 1 and 0%, with 5% above 225. By branch, counted from the lowest at each wavevector, the first 6 carry 24, 29, 24, 2, 2 and 1%, and the other 18 together 17%.", "These are the 8 modes with the largest shares of the heat on this mesh of 1,331 wavevectors, each with its number of equivalent wavevectors, its frequency, speed and lifetime, and their joint share: branch 3 at q = (1/11, 0, 0), ×2, 22 cm⁻¹, 3.8 km/s, 6.0 ps, 3.2%; branch 3 at q = (0, 1/11, −1/11), ×2, 22 cm⁻¹, 3.9 km/s, 5.3 ps, 2.9%; branch 3 at q = (1/11, 0, −1/11), ×2, 19 cm⁻¹, 3.2 km/s, 5.2 ps, 1.9%; branch 2 at q = (0, 0, 1/11), ×2, 11 cm⁻¹, 1.8 km/s, 15 ps, 1.7%; branch 3 at q = (0, 1/11, 0), ×2, 18 cm⁻¹, 3.1 km/s, 4.7 ps, 1.6%; branch 3 at q = (0, 0, 1/11), ×2, 23 cm⁻¹, 3.9 km/s, 2.7 ps, 1.5%; branch 1 at q = (0, 0, 1/11), ×2, 10 cm⁻¹, 1.8 km/s, 12 ps, 1.4%; branch 3 at q = (1/11, −1/11, 0), ×2, 23 cm⁻¹, 3.8 km/s, 2.7 ps, 1.4%. The modes nearest Γ also stand for the longer waves that the mesh misses, so their shares, and those of the lowest frequencies, depend on the mesh. The four-phonon rates are sampled at random, so the lifetime and share of a mode that is scattered mostly that way can be far off.", "It would be 23% higher without four-phonon scattering, the same with one isotope of each element, and the same by relaxation times. Tunnelling between modes gives 58% of it, or 0.22 W/(m K), which is left out of the shares of the heat above. Our own correction for the longest sound waves, which phono3py's mesh samples poorly, gives 6% of the conductivity. In grains of 100 nm, whose walls scatter every phonon, it is 0.37 W/(m K), or 97% as much. That includes 0.22 W/(m K) of tunnelling, which was calculated again with the walls' scattering added to the modes' widths. Of the heat in those grains, tunnelling aside, half is carried below 27 cm⁻¹ and nine tenths below 109, and the lowest three branches carry 74%. With tunnelling, the conductivity within such a grain is 0.35 W/(m K) along a, 0.35 along b and 0.38 along c. Tunnelling isn't calculated again for the mean values without four-phonon scattering and with one isotope of each element, but is held at 0.22 W/(m K).", "By the fitted force constants, the lowest optical mode at Γ is 47 cm⁻¹, with 58% of its kinetic energy on Ag (34% on Ag2 and 24% on Ag1), 17% on Se and 16% on Sr; and the lowest mode of the waves that double the cell, at q = (0, 1/2, 0), is 30 cm⁻¹, with 86% of its kinetic energy on Ag (44% on Ag1 and 42% on Ag2). Under 40 cm⁻¹ the fit can be off by tens of cm⁻¹, and can hide a weak instability. A mode can be low because its atoms are heavy, so these shares needn't show which atom is held most loosely.", "At 600 K its phonons are strongly damped. Heat then also shifts their frequencies, which is left out, and can change the value by a third or more.", "A separate calculation of its harmonic spectrum, by frozen waves, found no imaginary mode at its own wavevectors."]}, "run_times": {"this_property": ["Drawing of randomly displaced supercells: 2 s on 4 vCPUs (AMD EPYC).", "r²SCAN+rVV10 single point, 300 runs: from 10 s (24 atoms, 32 k-points) to 80 s (40 atoms, 72 k-points) on 16 vCPUs, summing to 1.7 h.", "r²SCAN DFPT permittivity and Born charges with their ground state (8 atoms, 5×5×5 k-mesh, further k-points of its own for the field's response): 54 s on 16 vCPUs (AMD EPYC).", "phono3py and FourPhonon, phonon Boltzmann transport with three-phonon scattering and randomly sampled four-phonon processes, after a fit of force constants to given forces (8 atoms, 1,331 three-phonon q-points): 13 min on 16 vCPUs (AMD EPYC).", "Together these used 31 vCPU-hours."]}}